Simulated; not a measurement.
{"formula": "AlVO4", "space_group": "P6_3mc", "property": "band gap under pressure", "method": {"name": "r²SCAN, from cells of slightly less and more volume with the shape and atoms relaxed, at 0 K", "program": "dft", "known_error": "In our tests of r²SCAN on nine mostly stiff crystals without moments, the gap's dE/d ln V was on average 1.0 eV from the measured one and its dE/dP 7 meV per GPa, though a soft crystal's error per GPa can be many times that."}, "notes": ["The remaining notes are on the crystal's structure and ground state.", "In our tests on thirteen oxides of pentavalent V, the gap in r²SCAN was from 13% narrower than the measured one to 30% wider, and more often wider."], "caution": "Some of these results are doubtful; see the notes after them.", "structure": {"cell": {"a": 5.624, "c": 9.169}, "sites": [["Al", "2b", "1/3", "2/3", 0], ["V", "2b", "1/3", "2/3", 0.3754], ["O", "2b", "1/3", "2/3", 0.1903], ["O", "6c", 0.4977, 0.5023, 0.4369]], "relaxed_in": "r²SCAN", "starting_structure": "a calculated one from the Open Quantum Materials Database"}, "values": {"gap_slope_with_pressure_meV_per_GPa": 32.9, "gap_slope_with_log_volume_eV": -3.41, "least_direct_gap_slope_with_log_volume_eV": -3.4, "hydrostatic_bulk_modulus_GPa": 104}, "ground_state": {"method": "r²SCAN", "program": "dft", "energy_above_hull_meV_per_atom": 39, "band_gap_eV": 3.77, "magnetic_order": "none"}, "notes_on_the_results": {"notes": ["With 2% less and more volume (steps of 0.02 in ln V), and the shape and atoms relaxed, the pressure changes by +2.16 and −1.99 GPa, which is a bulk modulus of 104 GPa. Each 1% of volume changes a by 0.33% and c by 0.34%.", "The r²SCAN gap changes by +69 meV when squeezed and by −67 meV when stretched, so dE/d ln V is −3.41 eV and dE/dP is 32.9 meV per GPa.", "The gap stays direct, so the least direct gap has nearly the same slope.", "Its elastic constants didn't settle whether the structure is mechanically stable, and these results are for it with its symmetry kept.", "The remaining notes are on the crystal's structure and ground state.", "The crystal lies 39 meV per atom above another structure of this formula, one from the Materials Project in space group P-1."]}, "run_times": {"this_property": ["r²SCAN relaxation in a fixed cell, 5 runs (12 atoms, 196 k-points): from 8 s (2 steps) to 17 s (5 steps) on 16 vCPUs (AMD EPYC), summing to 56 s.", "r²SCAN single point with band energies, 3 runs (12 atoms, 48 k-points): from 12 s (bands at 28 k-points) to 13 s (bands at 31 k-points) on 4 vCPUs (AMD EPYC), summing to 38 s.", "Together these used 17 vCPU-minutes."]}}